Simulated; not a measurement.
{"formula": "GeTe", "space_group": "R3m", "property": "point defect", "of": {"defect": "Sc on Ge's site"}, "method": {"name": "HSE06 supercell at one k-point, with the atoms relaxed from where r²SCAN+rVV10 left them after a search in PBEsol, and corrected for its size, with r²SCAN+rVV10's changes of energy in a larger supercell of 100 atoms", "program": "VASP 6.6.1, with our DFT code for the band gap and the permittivities, and pydefect 0.10.1 for the correction", "known_error": "Twenty donors' levels were 0.13 eV from measured ones on average, but the eight deeper than 0.1 eV were 0.3 off and the worst 1.2; those tests had no larger supercell and no relaxation in the hybrid. This method failed a later check on impurities in Ge, which was that check's only host with a gap under 1 eV. It missed 9 of 19 measured levels, and we allowed at most a fifth. With each missed one put at a band edge, it was off by 31% of the gap on average, and a guess of mid-gap by 24%. That leaves out 11 more, which it hadn't settled or hadn't been run for. This method failed a later check on 3d metals on a host atom's site, though it would have passed without the cases in Ge. It missed 10 of 29 measured levels, and we allowed at most a fifth. With each missed one put at a band edge, it was off by 22% of the gap on average, and a guess of mid-gap by 22%. That leaves out 16 more, which it hadn't settled or hadn't been run for. Of the 14 in hosts other than Ge it missed 1, and was off by 9%, against that guess's 22%."}, "notes": ["Charges from +1 to −1 were calculated, in a supercell of 50 atoms whose images lie 10.8 Å apart. There, at one mean-value k-point, away from Γ, VASP relaxed twelve defect structures with PBEsol, and then, with r²SCAN+rVV10, the best at each charge that the defect held. A relaxation stops, often at its first step in the second functional, once it is predicted to gain under 4 meV more in the first or 8 meV in the second, and that gain is counted. One that runs out of steps may have up to 50 meV left. The size correction (after Kumagai and Oba) uses a static permittivity of 39 to 104 by axis.", "Only the nearest neighbours are listed, so longer bonds may be left out.", "A shallow level's depth isn't the hybrid's own, since the model takes its mass and permittivity from the study in r²SCAN.", "The remaining notes are on the crystal's structure and ground state.", "A real form can lie above another if it is made at high pressure or temperature. DFT can also misrank two forms, as r²SCAN puts rutile above anatase, and hcp Co above bcc.", "Without spin–orbit coupling, a narrow gap in r²SCAN+rVV10 of a compound of Sb, Te, Hg or Tl can be too wide as well as too narrow."], "caution": "Some of these results are doubtful; see the notes after them.", "values": {"host_band_gap_eV": 0.73, "stable_charges": [1, 0], "further_charges_may_be_stable": true, "transition_levels": [{"charges": "+1/0", "above_valence_band_eV": 0.73, "below_conduction_band_eV": 0.0, "kind": "shallow donor"}]}, "structure": {"cell": {"a": 4.172, "c": 10.81}, "sites": [["Ge", "3a", 0, 0, 0], ["Te", "3a", 0, 0, 0.4677]], "relaxed_in": "r²SCAN+rVV10", "starting_structure": "a calculated one from the Materials Project"}, "ground_state": {"method": "r²SCAN+rVV10", "program": "our DFT code", "energy_above_hull_meV_per_atom": 24, "magnetic_order": "none"}, "notes_on_the_results": {"notes": ["VASP then relaxed the perfect cell and three of the defect's structures in HSE06, on the same lattice but without dispersion forces. The perfect cell's atoms moved by up to 0.01 Å, which gained 0.02 eV, and the defect's structures were given the same moves beforehand. The valence-band top is the perfect cell's highest level, moved by r²SCAN's step from its k-point to the true top, and the gap of 0.7 eV is HSE06's by our DFT code. These values leave out spin–orbit coupling, which narrows the ground state's gap by 0.08 eV.", "With r²SCAN+rVV10, VASP also relaxed the states that are stable or nearly so in a larger supercell, of 100 atoms whose images lie 14.0 Å apart, and corrected them likewise. That changed their energies by −0.20 eV at +1. HSE06 wasn't run in that cell, and its energies at those charges are given the same changes.", "As the Fermi level rises through the gap, the defect's charge goes from +1 to 0. (+1/0) is shallow: no deeper state of its electron was found, and a hydrogen-like model with a calculated band mass of 0.19 free-electron masses binds it by under 0.01 eV. No negative state was found to be stable in the gap (though the crossing (+1/−1) lies only 0.36 eV inside the conduction band).", "Counting from the valence-band top, the study from r²SCAN+rVV10's energies, in the same gap, has (+1/0) shallow, under 0.01 eV from the conduction-band bottom by a hydrogen-like model.", "At a charge of +1, it has 6 Te at 2.93 to 2.99 Å, where Ge had 6 Te at 2.80 to 3.24 Å, and lies 0.4 Å off the site.", "In HSE06 some of the charge is in a band at a charge of 0, so that state is left out.", "The defect's own relaxation in HSE06 gained 0.01 eV at +1 and 0.03 eV at −1.", "Where Sc has a partly filled d or f shell, its levels are less sure, since its starting structures and spins come from semilocal functionals, and a hybrid too can misplace such a shell. At a charge of −1 the extra electrons spread widely from each of the search's usual starting structures that settled in PBEsol, whose conduction band lies too low. So four distorted starting structures were relaxed again at a k-point where that band lies 0.08 eV higher. None gave a settled structure with those electrons localised in the gap. A DX centre isn't ruled out.", "These further numbers aren't settled. A state at a charge of 0 isn't counted, since some of the charge is in a band. If it is counted, then by HSE06's own states, at +1, 0 and −1, (+1/0) lies 0.47 eV inside the conduction band. The energy of so spread an electron depends on the cell. At its one k-point, the perfect crystal's lowest empty level lies 0.44 eV above the conduction-band bottom, and the electron gains up to 0.10 eV by exchange with itself.", "The functionals r²SCAN+rVV10, HSE06 and DD-RSH-CAM agree that this defect can turn positive (a donor level), and that it is stable at a charge of +1 and 0. A level counts here however deep it is, and needn't dope the crystal. Further charges may be stable in each. The one level that can be compared is (+1/0): r²SCAN+rVV10, HSE06 and DD-RSH-CAM make it shallow by the same hydrogen-like model, and differ by 1% of the gap. These results aren't independent: each hybrid starts from r²SCAN+rVV10's structures and spins and tries no other charge, and r²SCAN+rVV10 takes HSE06's band edges.", "Across a series of dopants on Ge's site in this crystal, r²SCAN+rVV10 and HSE06 agree on the trend of the levels that both give as values. Among 13 dopants, 33 pairs of those levels have the same charges and lie at least 5% of the gap apart in some functional, and both put 33 of these pairs in the same order. That leaves out any level that one of them doesn't settle, on which they may agree less. On whether a dopant can turn positive, negative, both or neither anywhere in the gap, they agree for 17 of the 21 whose stable charges both give. DD-RSH-CAM has too few of those levels to be compared.", "The remaining notes are on the crystal's structure and ground state.", "The crystal lies 24 meV per atom above another structure of this formula, one from Alexandria in space group R-3m, whose strongest bonds, judged by their lengths, form layers."]}, "run_times": {"this_property": ["Our DFT code, r²SCAN single point, 2 runs (2 atoms): 4 s (9×9×9 k-mesh) and 7 s (196 k-points) on 4 vCPUs (Intel Xeon).", "Our DFT code, r²SCAN single point with band energies, 4 runs (2 atoms): from 4 s (432 k-points, bands at 45 k-points) to 12 s (432 k-points, bands at 249 k-points) on 4 vCPUs, summing to 24 s.", "Our DFT code, HSE06 single point with band energies (2 atoms, 7×7×7 k-mesh, bands at 8 k-points): 24 s on 16 vCPUs (AMD EPYC).", "Our DFT code, r²SCAN DFPT Γ-point phonons, permittivity and Born charges with their ground state (2 atoms, 9×9×9 k-mesh, 18×18×18 k-mesh for the density and further k-points of its own for the field's response): 2.0 min on 4 vCPUs (AMD EPYC).", "pydefect, finite-size charge corrections, 15 runs: 2 to 3 s each on 4 vCPUs (AMD EPYC), summing to 32 s.", "Its runs, timed or not, include those on the perfect crystal, and the semilocal search for the defect's structures."]}}